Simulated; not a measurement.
{"formula": "Cs2TiCl2F4", "space_group": "C2/m", "property": "Bader charges", "method": {"name": "r²SCAN+rVV10, with Bader's analysis of the density", "program": "our DFT code", "known_error": "In our tests on over 100 crystals, our DFT code's and VASP's mean charges of an element differed by 0.01 e in the median, and by about 0.3 e at most, in perchlorates, where our DFT code's match a calculation with all the electrons."}, "notes": ["A Bader charge is not an oxidation state: in a salt it's usually smaller, and in an alloy it also counts how the atoms share the space.", "Our own script averages the atoms' charges, and gives any maximum of the density on a bond between two like atoms of a non-metal or metalloid to those atoms.", "The remaining notes are on the crystal's structure and ground state.", "The gap of a halide in r²SCAN+rVV10 is typically 25 to 35% too narrow, by our tests."], "structure": {"cell": {"a": 10.789, "b": 6.77, "c": 5.603, "beta": 87.58}, "sites": [["Cs", "4i", 0.3501, 0, 0.7565], ["Ti", "2a", 0, 0, 0], ["Cl", "4i", 0.1594, 0, 0.2813], ["F", "8j", 0.0846, 0.1977, 0.83]], "relaxed_in": "r²SCAN+rVV10", "starting_structure": "a calculated one from the Alexandria database"}, "values": {"mean_charges_e": {"Cs": 0.91, "Ti": 2.41, "Cl": -0.67, "F": -0.72}, "mean_basin_volumes_Å3": {"Cs": 35.9, "Ti": 7.0, "Cl": 30.2, "F": 16.2}}, "ground_state": {"method": "r²SCAN+rVV10", "program": "our DFT code", "energy_above_hull_meV_per_atom": 42, "magnetic_order": "none"}, "run_times": {"this_property": ["Our DFT code, r²SCAN+rVV10 single point with Bader charges (9 atoms, 192 k-points): 20 s on 4 vCPUs (Intel Xeon)."]}}